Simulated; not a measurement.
{"formula": "BaAg2SiSe2S2", "space_group": "C2", "property": "infrared spectrum", "method": {"name": "r²SCAN+rVV10, from the harmonic vibrations at Γ and the Born charges, with the response to a field in r²SCAN", "program": "dft", "known_error": "In our tests of r²SCAN on 200 measured infrared and Raman lines of 41 crystals, half of the frequencies were within 1.6% and nine in ten within 7%, soft ones worst, but no intensity was compared with a measurement."}, "notes": ["By symmetry, the optical modes are 10A + 11B, seen in both Raman and infrared spectra.", "Only a few kinds of bond are examined in naming a mode's motion, so it may also stretch others.", "The lines are at their harmonic, transverse frequencies. Stability away from Γ wasn't calculated. Intensities are areas, averaged over directions and for a mole of the formula as it's written. A relative one has the largest as 100. Brackets give the direction of the field that is absorbed. Only the main shares of the kinetic energy are given.", "The remaining notes are on the crystal's structure and ground state.", "r²SCAN+rVV10 puts Cu's and Ag's filled d levels too high, so such a compound's gap is typically 0.6 to 1.1 eV too narrow, and can close."], "caution": "Some of these results are doubtful; see the notes after them.", "values": {"infrared_active_lines": 21, "strongest_line_cm-1": 474, "its_intensity_km_per_mol": 530, "total_intensity_km_per_mol": 2138, "highest_polar_longitudinal_frequency_cm-1": 534, "lines": [{"frequency_cm-1": 36, "symmetry": "A (∥ b)", "relative_intensity": 0, "raman_active": true, "kinetic_energy": "Ag 94%"}, {"frequency_cm-1": 44, "symmetry": "A (∥ b)", "relative_intensity": 0, "raman_active": true, "kinetic_energy": "Ba 40%, Ag 35%, Se 19%"}, {"frequency_cm-1": 48, "symmetry": "B (⊥ b)", "relative_intensity": 0, "raman_active": true, "kinetic_energy": "Ag 51%, Ba 24%, Se 23%"}, {"frequency_cm-1": 53, "symmetry": "B (⊥ b)", "relative_intensity": 1, "raman_active": true, "kinetic_energy": "Ag 54%, Ba 26%"}, {"frequency_cm-1": 60, "symmetry": "A (∥ b)", "relative_intensity": 2, "raman_active": true, "kinetic_energy": "Ag 81%"}, {"frequency_cm-1": 77, "symmetry": "B (⊥ b)", "relative_intensity": 18, "raman_active": true, "kinetic_energy": "Ag 54%, Se 24%, Ba 16%"}, {"frequency_cm-1": 100, "symmetry": "B (⊥ b)", "relative_intensity": 12, "raman_active": true, "kinetic_energy": "Se 31%, Ba 29%, Ag 29%"}, {"frequency_cm-1": 122, "symmetry": "A (∥ b)", "relative_intensity": 14, "raman_active": true, "kinetic_energy": "Se 63%, Ba 29%"}, {"frequency_cm-1": 122, "symmetry": "B (⊥ b)", "relative_intensity": 27, "raman_active": true, "kinetic_energy": "Ba 47%, Se 22%, S 16%"}, {"frequency_cm-1": 140, "symmetry": "B (⊥ b)", "relative_intensity": 3, "raman_active": true, "kinetic_energy": "S 44%, Se 29%"}, {"frequency_cm-1": 151, "symmetry": "A (∥ b)", "relative_intensity": 6, "raman_active": true, "kinetic_energy": "Se 41%, S 34%, Ag 17%"}, {"frequency_cm-1": 166, "symmetry": "B (⊥ b)", "relative_intensity": 0, "raman_active": true, "kinetic_energy": "Se 60%, S 27%"}, {"frequency_cm-1": 166, "symmetry": "A (∥ b)", "relative_intensity": 3, "raman_active": true, "kinetic_energy": "Se 75%, S 17%"}, {"frequency_cm-1": 170, "symmetry": "A (∥ b)", "relative_intensity": 0, "raman_active": true, "kinetic_energy": "S 49%, Ag 25%, Se 24%"}, {"frequency_cm-1": 209, "symmetry": "B (⊥ b)", "relative_intensity": 15, "raman_active": true, "kinetic_energy": "S 55%, Se 33%"}, {"frequency_cm-1": 257, "symmetry": "A (∥ b)", "relative_intensity": 14, "raman_active": true, "kinetic_energy": "S 83%"}, {"frequency_cm-1": 266, "symmetry": "B (⊥ b)", "relative_intensity": 9, "raman_active": true, "kinetic_energy": "S 77%"}, {"frequency_cm-1": 304, "symmetry": "A (∥ b)", "relative_intensity": 6, "raman_active": true, "kinetic_energy": "S 49%, Se 28%, Si 23%"}, {"frequency_cm-1": 408, "symmetry": "B (⊥ b)", "relative_intensity": 70, "raman_active": true, "kinetic_energy": "Si 84%, Se 16%"}, {"frequency_cm-1": 474, "symmetry": "A (∥ b)", "relative_intensity": 100, "raman_active": true, "kinetic_energy": "Si 56%, S 42%", "motion": "stretches Si–S"}, {"frequency_cm-1": 510, "symmetry": "B (⊥ b)", "relative_intensity": 100, "raman_active": true, "kinetic_energy": "Si 62%, S 38%", "motion": "stretches Si–S"}]}, "structure": {"cell": {"a": 10.534, "b": 6.846, "c": 7.009, "beta": 130.06}, "sites": [["Ag", "4c", 0.197, 0, 0.6848], ["Ba", "2a", 0, 0.0231, 0], ["Si", "2b", 0, 0.4932, 0.5], ["Se", "4c", 0.1475, 0.6894, 0.8432], ["S", "4c", 0.1583, 0.3188, 0.48]], "relaxed_in": "r²SCAN+rVV10", "starting_structure": "a calculated one from the Open Quantum Materials Database"}, "ground_state": {"method": "r²SCAN+rVV10", "program": "dft", "energy_above_hull_meV_per_atom": 12, "magnetic_order": "none"}, "notes_on_the_results": {"notes": ["The second strongest line, at 510 cm⁻¹, is 100% as strong as the strongest, so a small error could make them change places.", "The Born charges, as means over directions and each element's atoms, are 1.08 for Ag, 2.79 for Ba, 2.80 for Si, −1.87 for Se and −2.01 for S. A line's dipole needn't follow from the mean Born charges, since their principal values run from 0.65 to 1.43 for Ag, from −2.52 to −1.33 for Se and from −2.81 to −1.51 for S."]}, "run_times": {"this_property": ["r²SCAN+rVV10 finite-difference Γ-point phonons with their ground state (8 atoms, 5×5×5 k-mesh): 2.2 min on 16 vCPUs (Intel Xeon).", "r²SCAN DFPT permittivity and Born charges with their ground state (8 atoms, 5×5×5 k-mesh, further k-points of its own for the field's response): 79 s on 16 vCPUs (Intel Xeon).", "Together these used 57 vCPU-minutes."]}}